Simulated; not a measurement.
{"formula": "LiHgInF6", "space_group": "P4_2nm", "property": "Bader charges", "method": {"name": "r²SCAN, with Bader's analysis of the density", "program": "our DFT code", "known_error": "In our tests on over 100 crystals, our DFT code's and VASP's mean charges of an element differed by 0.01 e in the median, and by about 0.3 e at most, in perchlorates, where our DFT code's match a calculation with all the electrons."}, "notes": ["A Bader charge is not an oxidation state: in a salt it's usually smaller, and in an alloy it also counts how the atoms share the space.", "Our own script averages the atoms' charges, and gives any maximum of the density on a bond between two like atoms of a non-metal or metalloid to those atoms.", "The values leave out spin–orbit coupling.", "The remaining notes are on the crystal's structure and ground state.", "The gap of a halide in r²SCAN is typically 25 to 35% too narrow, by our tests.", "With spin–orbit coupling a gap in r²SCAN is usually too narrow, so it needn't be nearer the real one than the gap without."], "structure": {"cell": {"a": 4.957, "c": 10.029}, "sites": [["Li", "2a", 0, 0, 0], ["Hg", "2a", 0, 0, 0.3302], ["In", "2a", 0, 0, 0.6624], ["F", "4c", 0.1798, 0.1798, 0.8291], ["F", "4c", 0.2037, 0.2037, 0.149], ["F", "4c", 0.2066, 0.2066, 0.5128]], "relaxed_in": "r²SCAN", "starting_structure": "a calculated one from the Alexandria database"}, "values": {"mean_charges_e": {"Li": 0.93, "Hg": 1.36, "In": 2.2, "F": -0.75}, "mean_basin_volumes_Å3": {"Li": 3.2, "Hg": 18.1, "In": 11.3, "F": 15.1}}, "ground_state": {"method": "r²SCAN", "program": "our DFT code", "energy_above_hull_meV_per_atom": 40, "magnetic_order": "none"}, "run_times": {"this_property": ["Our DFT code, r²SCAN single point with Bader charges (18 atoms, 192 k-points): 32 s on 4 vCPUs (Intel Xeon)."]}}